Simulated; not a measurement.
{"formula": "C8H20Cl4N2Pb", "space_group": "P2_1/c", "property": "point defect", "of": {"defect": "H vacancy", "site": ["H", "4e", 0.481, 0.7075, 0.2789]}, "method": {"name": "DD-RSH-CAM supercell at one k-point, with the atoms held where r²SCAN+rVV10 left them after a search in PBEsol, and corrected for its size", "program": "VASP 6.6.1, with our DFT code for the band gap and the permittivities, and pydefect 0.10.1 for the correction"}, "notes": ["Only the nearest neighbours are listed, so longer bonds may be left out.", "The remaining notes are on the crystal's structure and ground state.", "Without spin–orbit coupling, the gap in r²SCAN+rVV10 of a halide of Tl or Pb is typically about 10% too narrow.", "With spin–orbit coupling a gap in r²SCAN+rVV10 is usually too narrow, so it needn't be nearer the real one than the gap without."], "caution": "Some of these results are doubtful; see the notes after them.", "structure": {"cell": {"a": 12.918, "b": 7.61, "c": 8.031, "beta": 107.19}, "sites": [["N", "4e", 0.1915, 0.0264, 0.5289], ["H", "4e", 0.1252, 0.5235, 0.059], ["H", "4e", 0.178, 0.0255, 0.3956], ["H", "4e", 0.2014, 0.157, 0.5683], ["H", "4e", 0.2682, 0.7165, 0.0946], ["H", "4e", 0.3298, 0.618, 0.4059], ["H", "4e", 0.3404, 0.1006, 0.8361], ["H", "4e", 0.3945, 0.1088, 0.5394], ["H", "4e", 0.4118, 0.6057, 0.9652], ["H", "4e", 0.481, 0.7075, 0.2789], ["H", "4e", 0.4739, 0.5117, 0.6758], ["Pb", "2a", 0, 0, 0], ["C", "4e", 0.2898, 0.5778, 0.1153], ["C", "4e", 0.3492, 0.5379, 0.307], ["C", "4e", 0.3933, 0.5314, 0.0687], ["C", "4e", 0.4562, 0.57, 0.2614], ["Cl", "4e", 0.0433, 0.6917, 0.2179], ["Cl", "4e", 0.2253, 0.0748, 0.1506]], "relaxed_in": "r²SCAN+rVV10", "starting_structure": "a measured one from the Crystallography Open Database"}, "values": {"host_band_gap_eV": 5.34, "stable_charges": [1, 0, -1], "further_charges_may_be_stable": true, "transition_levels": [{"charges": "+1/0", "above_valence_band_eV": 1.76, "below_conduction_band_eV": 3.58}, {"charges": "0/-1", "above_valence_band_eV": 5.05, "below_conduction_band_eV": 0.29}]}, "ground_state": {"method": "r²SCAN+rVV10", "program": "our DFT code", "energy_above_hull_meV_per_atom": 116, "magnetic_order": "none"}, "notes_on_the_results": {"notes": ["By its imaginary polar vibration the perfect crystal would distort at 0 K, and these numbers are for the undistorted form.", "Charges from +3 to −1 were calculated, in a supercell of 140 atoms whose images lie 11.1 Å apart. There, at one mean-value k-point, away from Γ, VASP relaxed eleven defect structures with PBEsol, and then, with r²SCAN+rVV10, the best at each charge that the defect held. A relaxation stops, often at its first step in the second functional, once it is predicted to gain under 4 meV more in the first or 8 meV in the second, and that gain is counted. One that runs out of steps may have up to 50 meV left. The size correction (after Kumagai and Oba) uses a static permittivity taken as 4.4 to 8.5 by axis. In our DFT code's perturbation theory with r²SCAN a polar vibration is imaginary, at 24i cm⁻¹, so the crystal has no static permittivity of its own, and that vibration is taken as real and very soft. Of three sites it is on the one that is lowest at a charge of +1, by 0.52 and 1.58 eV in PBEsol. Its other charges were started only there, and on another site its levels may differ. Of the ten sites that H has, only three were calculated.", "VASP then ran DD-RSH-CAM on three of the defect's structures and on the perfect cell, with the atoms held. Those are the states that were stable in r²SCAN or might become so, and the hybrid hasn't tested any other charge. The valence-band top is the perfect cell's highest level, moved by r²SCAN's step from its k-point to the true top, and the gap of 5.3 eV is DD-RSH-CAM's by our DFT code. These values leave out spin–orbit coupling, which narrows the ground state's gap by 0.84 eV. DD-RSH-CAM's share of exact exchange falls from 100% at short range to 35% at long range, which is the inverse of the crystal's electronic permittivity, and is half way between at 0.4 Å.", "As the Fermi level rises through the gap, the defect's charge seems to go from +1 to 0, then −1. (+1/0) lies 1.76 eV above the valence-band top and 3.58 eV below the conduction-band bottom. (0/−1) lies 5.05 eV above the valence-band top and 0.29 eV below the conduction-band bottom.", "Counting from the valence-band top, the study from r²SCAN+rVV10's energies, in HSE06's gap of 3.9 eV, has (+1/0) at 0.68 eV; (0/−1) at 3.82 eV. That puts (+1/0) 3.21 eV and (0/−1) 0.07 eV below HSE06's conduction-band bottom.", "At a charge of +1, one H atom nearby moves 1.2 Å away from the site, and then has 1 Cl at 1.33 Å, while 4 other H atoms move 0.6 to 0.9 Å. At a charge of 0, with one unpaired electron and 69% of the atoms' spin on one C, its nearest C (at first 1.09 Å away) moves about 0.25 Å outwards. At a charge of −1, its nearest C (at first 1.09 Å away) moves about 0.2 Å inwards.", "At a charge of +1, DD-RSH-CAM leaves a force of 1.0 eV/Å, net of any in the perfect cell, on an atom, so that state might gain up to some tenths of an eV by relaxing.", "The study in r²SCAN has these doubts, which the hybrid hasn't tested. A separate search, for the crystal's doping limits, found this defect lower, with a formation energy at the valence-band top of 3.08 eV at a charge of −1, though perhaps on another site. So a stable charge or a level may be missing or wrong here.", "In the study in r²SCAN, the last electron at a charge of −1 is bound hardly more deeply, if at all, than one that traps itself in the perfect crystal, which gains 0.25 eV with its self-interaction avoided. So it may belong or pass to the host, and that charge may not be stable."], "on_the_method": {"known_error": "This sort of defect wasn't checked systematically, but donors' levels deeper than 0.1 eV were 0.4 eV from measured ones on average, and anion vacancies' 0.2 eV."}}, "run_times": {"this_property": ["Our DFT code, r²SCAN DFPT permittivity and Born charges with their ground state (70 atoms, 12 k-points, further k-points of its own for the field's response): 73 s on 16 vCPUs (Intel Xeon).", "Our DFT code, RPA@r²SCAN dielectric matrix at one q-point with its ground state (70 atoms, 1 k-point, 3,146 empty bands, 100 eV screening cutoff): 2.5 min on 16 vCPUs (Intel Xeon).", "Our DFT code, DD-RSH-CAM single point (70 atoms, 12 k-points): 2.4 min on 32 vCPUs (Intel Xeon).", "Our DFT code, DD-RSH-CAM's screened stand-in single point with band energies (70 atoms, 12 k-points, bands at 1 k-point): 2.4 min on 32 vCPUs (Intel Xeon).", "Our DFT code, r²SCAN single point, 2 runs (70 atoms): 8 s (12 k-points) and 20 s (60 k-points) on 16 vCPUs (AMD EPYC).", "Our DFT code, r²SCAN single point with band energies, 2 runs (70 atoms, 12 k-points): 11 s (bands at 10 k-points) and 22 s (bands at 44 k-points) on 16 vCPUs (AMD EPYC).", "Our DFT code, HSE06 single point with band energies (70 atoms, 12 k-points, bands at 1 k-point): 2.5 min on 32 vCPUs (AMD EPYC).", "Our DFT code, r²SCAN single point with band energies (70 atoms, 24 k-points, bands at 4 k-points): 26 s on 16 vCPUs (Intel Xeon).", "Our DFT code, r²SCAN DFPT Γ-point phonons, permittivity and Born charges with their ground state (70 atoms, 12 k-points, further k-points of its own for the field's response): 2.1 min on 16 vCPUs (AMD EPYC).", "pydefect, finite-size charge corrections, 12 runs: 2 to 4 s each on 4 vCPUs, summing to 37 s.", "Its runs, timed or not, include those on the perfect crystal, and the semilocal search for the defect's structures."]}}